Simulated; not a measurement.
{"title": "an adsorbed WOF₂ taking F from the terrace, and leaving as WOF₃, on W(110) with 9 F on the cell's terrace", "sort": "a metal adatom's uptake of a ligand, and its desorption", "process": "chemical etching, by neutral molecules or atoms in a vacuum, with no ions, light or solvent", "equation": "*WOF₂ + *F → WOF₃(g)", "notation": "A star marks an atom or group that is bound to the metal, and (g) one molecule in the gas. The adatom is written with every ligand that touches it, whether or not that also touches the terrace.", "surface": "W(110), with one W adatom as *WOF₂, and 9 further F on the terrace in each cell (8.0 per nm²). A learned potential relaxed 240 arrangements, and DFT 3 of the lowest that have just those ligands on the adatom, a further F near it and a whole terrace. The lowest that kept those ligands and the terrace in DFT began the search for paths. But the energies count from a form that r²SCAN+rVV10 puts about 0.23 eV lower. It came from a later check, which compared the minima that DFT had already met with any new ones that a learned potential proposed and DFT relaxed, with the further F at any distance. Another may be lower still.", "series": [{"series": "A metal's adatom takes a ligand from the terrace and desorbs (the element that it takes: F; the atoms of that element that it already has: 2; its other ligands, which are O atoms: 1; the atoms of that element on the cell's terrace: 9)", "what_changes": "the metal and its face", "here": "W on W(110)"}, {"series": "A metal's adatom takes a ligand from the terrace and desorbs (the metal and its face: W on W(110); the element that it takes: F; its other ligands, which are O atoms: 1; the atoms of that element on the cell's terrace: 9)", "what_changes": "the atoms of that element that it already has", "here": 2}, {"series": "A metal's adatom takes a ligand from the terrace and desorbs (the metal and its face: W on W(110); the element that it takes: F; the atoms of that element that it already has: 2; its other ligands, which are O atoms: 1)", "what_changes": "the atoms of that element on the cell's terrace", "here": 9}], "method": {"slab": "The slab was cut from the bulk crystal, with 4 atomic layers. The lowest 2 are held at the bulk's places. For this record DFT relaxed all but the 32 held atoms of the slab's 77 (W₆₅OF₁₁), in a periodic cell of 10.95 by 10.95 Å at 109° (1.13 nm²) that is 22.5 Å high.", "dft": "Plane-wave PAW DFT, with a cutoff of 570 eV (around which the plane waves fade out), a 3×3 mesh of k-points centred on Γ, Gaussian smearing of 0.2 eV and a dipole correction. Each gas is one molecule in a box, at the same cutoff. Structures were converged on r²SCAN+rVV10's own forces, to 0.03 eV/Å unless a doubt says otherwise, by our optimiser, in which a learned potential only chooses the next point. Each energy is then a single point with a search for lower electronic states, magnetic ones included. The values in rev-vdW-DF2 and RPBE are such single points on r²SCAN+rVV10's structures, and not those methods' own minima or saddles. RPBE has no dispersion term, so can put a state that dispersion binds, as it does a large adsorbed molecule, far too high.", "search": "Paths were searched with the potential PET-MAD (PET-MAD-S 1.6, learned from r²SCAN without spin), with D3(BJ) added. From 6 choices of reacting atoms it relaxed 431 poses with the bonds half made, tried to climb from 34 of them to saddles, and drove the bonds from 40 other starts, and found 50 paths, repeats included. The choices were of these sorts: with F pulled along the terrace; with F pulled off the terrace. 10 of the lowest paths were then tried in DFT. Each saddle has a negative curvature in DFT, and was followed down on both sides. A lower path, or another reaction altogether, may exist. Beside those counts, a second search from 56 new starts, with another learned potential, offered DFT three further paths. DFT's choice at that stage came from it. The path from those searches leaves out a move of over 1 Å on the terrace. So a learned potential tried 249 hops, turns and uptakes, in search of a whole route, with any minima that the terrace's symmetry or an exchange of like atoms relates taken as one. DFT sized 1 route, by a few steps of relaxation at new minima, and across the proposed modes of new saddles. The record gives the best that DFT then followed, with each saddle converged and followed down on both sides. Not every saddle's vibrations were calculated, and at those without, only a few directions were tested for a second negative curvature.", "zero_point_terms": "They are harmonic, from the vibrations of 8 atoms at and around the reacting bonds, with all the others held.", "warnings": "The optimiser's points go through the program's interface for dynamics, which can warn of a trajectory's energy whenever the search jumps to an unrelated structure. A real change of electronic state at a given structure shows against its single point, and is then listed as a doubt."}, "known_errors": ["This sort of step hasn't been checked against measurements. In a related check of 14 measured bonds of H, O, Cl and I atoms to metals, r²SCAN+rVV10 overbound by a mean 12% (28% in the four with a halogen), where RPBE erred by 5%.", "In 25 such steps whose site and path were searched again, from other seeds and harder, the barrier moved by a mean 0.09 eV (16%). It fell by 0.1 to 0.2 eV in four, and rose by 0.1 to 0.5 eV in six. ", "Energies are electronic ones, extrapolated to no smearing, with no zero-point, thermal or entropy terms and no spin–orbit coupling. They hold for this slab and coverage, and the slab's size wasn't varied for this case.", "The adatom stands for one that a step edge, an ion or earlier etching has supplied, and the cost of making it isn't included. Real metals often etch through a thicker reacted layer, or as dimers and trimers, which weren't calculated."], "doubts": ["The leaving molecule has an open shell, for which semilocal DFT without spin–orbit coupling is less sure. That bears only on the energies to the gas.", "Some of these results are doubtful; see the notes after them."], "reacting_bonds": {"mechanism_searched": "The adatom binds one more F, which may also stay bound to the terrace. The path ends at the adsorbed WOF₃, if that has a minimum, and the desorption is then given only as an energy.", "bonds_to_form": ["W65–F69"], "bonds_free_to_break_or_stay": ["W60–F69"]}, "outcome": "4 saddles were found on the path. The step's largest rise is from the path's end to the products apart. The barrier's saddle is that of a move before the uptake, with the new bond's atoms still 3.4 Å apart. The new bond forms over another saddle than the barrier's, which r²SCAN+rVV10 puts at +0.49 eV from the surface before the step. At the path's end the new ligand is clear of the terrace.", "values": [{"quantity": "barrier", "definition": "The energy of saddle 3 less that of the surface before the step. It's the path's largest rise from a minimum to a later saddle. Each method takes its own largest such value, among the sound states that it calculated, so in RPBE it's from the surface before the step to saddle 4.", "eV": {"r²SCAN+rVV10": 0.55, "rev-vdW-DF2": 0.47, "RPBE": 0.38}, "agreement": "The slab's 2 methods with dispersion span 0.08 eV, or 15% of r²SCAN+rVV10's value.", "zero_point_term_to_add_eV": {"r²SCAN+rVV10": -0.02}}, {"quantity": "reverse barrier", "definition": "The energy of saddle 3 less that of the path's end. It's the largest such rise on the way back from the path's end, from a minimum that has the new bond, and before any clearly lower one that lacks it. Each method takes its own largest such value, among the sound states that it calculated, so in RPBE it's from the path's end to saddle 4.", "eV": {"r²SCAN+rVV10": 0.86, "rev-vdW-DF2": 0.75, "RPBE": 0.68}, "agreement": "The slab's 2 methods with dispersion span 0.11 eV, or 13% of r²SCAN+rVV10's value.", "zero_point_term_to_add_eV": {"r²SCAN+rVV10": -0.04}}, {"quantity": "largest rise", "definition": "Each method's own largest rise from one state to a later one, between the reactants and the products, among the states that it calculated. In r²SCAN+rVV10 it's from the path's end to the products apart.", "eV": {"r²SCAN+rVV10": 5.09, "rev-vdW-DF2": 4.22, "RPBE": 2.68}, "agreement": "The slab's 2 methods with dispersion span 0.87 eV, or 17% of r²SCAN+rVV10's value.", "zero_point_term_to_add_eV": {"r²SCAN+rVV10": -0.04}}, {"quantity": "reaction energy", "definition": "The energy of the products apart less that of the surface before the step. It's negative where the step releases energy. The surface after is the lowest of 3 relaxed forms.", "eV": {"r²SCAN+rVV10": 4.78, "rev-vdW-DF2": 3.93, "RPBE": 2.38}, "agreement": "The slab's 2 methods with dispersion agree on the sign, and span 0.85 eV, or 18% of r²SCAN+rVV10's value. RPBE, without dispersion, has the same sign as r²SCAN+rVV10.", "zero_point_term_to_add_eV": {"r²SCAN+rVV10": -0.02}}, {"quantity": "reaction energy before anything leaves", "definition": "The energy of the path's end less that of the surface before the step. The path's end may not be the adsorbed product's lowest form.", "eV": {"r²SCAN+rVV10": -0.31, "rev-vdW-DF2": -0.28, "RPBE": -0.3}, "agreement": "The slab's 2 methods with dispersion agree on the sign, and span 0.03 eV, or 10% of r²SCAN+rVV10's value. RPBE, without dispersion, has the same sign as r²SCAN+rVV10.", "zero_point_term_to_add_eV": {"r²SCAN+rVV10": 0.02}}, {"quantity": "desorption energy of what leaves", "definition": "The energy of the products apart less that of the path's end. It includes the surface's relaxation afterwards, and no barrier to it was searched for. The path's end may not be the adsorbed product's lowest form.", "eV": {"r²SCAN+rVV10": 5.09, "rev-vdW-DF2": 4.22, "RPBE": 2.68}, "agreement": "The slab's 2 methods with dispersion agree on the sign, and span 0.87 eV, or 17% of r²SCAN+rVV10's value. RPBE, without dispersion, has the same sign as r²SCAN+rVV10.", "zero_point_term_to_add_eV": {"r²SCAN+rVV10": -0.04}}], "rate_constants": {"about": "log₁₀ of rates in s⁻¹ over one saddle at one site, by harmonic transition-state theory. Each takes its method's energies, and r²SCAN+rVV10's quantum vibrations of the atoms that the zero-point terms cover, with those under 50 cm⁻¹ raised to that. The spread is that of the methods with dispersion. It isn't the whole error, since tunnelling, other paths, anharmonic motion and the other atoms' entropy are left out. None is given where a barrier is too low for the theory, or from a molecule that the method binds by under 3kT. They haven't been checked against measurements, and aren't rates of growth or etching.", "tables": [{"of": "From the surface before the step over saddle 3. The products lie above this saddle, so the whole step can be far slower. In RPBE another of the path's rises is larger, so there the step can be slower than this.", "rates": [{"celsius": 25, "log10_per_second": {"r²SCAN+rVV10": 4.0, "rev-vdW-DF2": 5.4, "RPBE": 7.9}, "spread_in_decades": 1.4}, {"celsius": 250, "log10_per_second": {"r²SCAN+rVV10": 8.0, "rev-vdW-DF2": 8.8, "RPBE": 10.2}, "spread_in_decades": 0.8}, {"celsius": 600, "log10_per_second": {"r²SCAN+rVV10": 10.1, "rev-vdW-DF2": 10.6, "RPBE": 11.5}, "spread_in_decades": 0.5}]}, {"of": "Backwards from the path's end over saddle 3. In RPBE another of the path's rises is larger, so there the step can be slower than this.", "rates": [{"celsius": 25, "log10_per_second": {"r²SCAN+rVV10": -0.7, "rev-vdW-DF2": 1.2, "RPBE": 3.5}, "spread_in_decades": 1.9}, {"celsius": 250, "log10_per_second": {"r²SCAN+rVV10": 5.5, "rev-vdW-DF2": 6.6, "RPBE": 7.9}, "spread_in_decades": 1.1}, {"celsius": 600, "log10_per_second": {"r²SCAN+rVV10": 8.8, "rev-vdW-DF2": 9.5, "RPBE": 10.3}, "spread_in_decades": 0.7}]}]}, "notes": ["In the surface after the step the other adsorbed F atoms are in the lowest arrangement that was relaxed for this record, so the energies to the gas include their rearranging.", "A separate search found no form of the adsorbed product that lies more than 0.05 eV below the path's end in r²SCAN+rVV10."], "states": {"about": "All of these are r²SCAN+rVV10's, unless a key names another method. An atom's number is its place in the cell, and a bonded neighbour is any atom within about 1.3 times the sum of the covalent radii, which at a saddle can be a mere contact. Energies count from the surface before the step, with any arriving gas far away. An imaginary wavenumber is from DFT's curvature along a direction that the optimiser's model gave, so its size is a lower limit. Atoms' moments are Hirshfeld's. Where a molecule has no bound empty level, its LUMO is a state of its box. A d band's centre is taken from 10 eV below the Fermi level to 5 eV above. The dipole is the whole cell's, and is positive where its positive end is on top.", "in_order": [{"state": "the surface before the step", "is": "a minimum", "energy_eV": 0.0, "lengths_Å": {"W65–F69": 4.02, "W60–F69": 2.1}, "bonded_neighbours_Å": {"W60": "F69 2.10, 10 W at 2.58 to 3.15", "W65": "O66 1.85, F67 1.88, F68 2.11, W64 2.52, W49 2.71, W52 2.84, W61 2.95", "F69": "W60 2.10, W57 2.13"}, "bader_charges_e": {"W60": 0.34, "W65": 1.47, "F69": -0.71}, "work_function_eV": 6.02, "d_band_centres_from_the_fermi_level_eV": {"W60": -0.34, "W65": -0.45}, "dipole_e_Å": -0.58}, {"state": "the path's start", "is": "a minimum", "energy_eV": 0.0, "lengths_Å": {"W65–F69": 4.02, "W60–F69": 2.1}}, {"state": "saddle 1", "is": "a saddle", "energy_eV": 0.23, "lengths_Å": {"W65–F69": 3.87, "W60–F69": 2.1}, "angles_deg": {"W60–F69–W65": 80}, "imaginary_wavenumber_per_cm": 159, "bonded_neighbours_Å": {"W60": "F69 2.10, 10 W at 2.58 to 3.15", "W65": "O66 1.83, F67 1.87, F68 2.04, W64 2.48, W49 2.78, W61 2.89, W52 3.03", "F69": "W60 2.10, W57 2.14"}, "bader_charges_e": {"W60": 0.35, "W65": 1.49, "F69": -0.72}, "work_function_eV": 5.76, "dipole_e_Å": -0.42}, {"state": "intermediate 1", "is": "a minimum", "energy_eV": 0.05, "lengths_Å": {"W65–F69": 3.91, "W60–F69": 2.11}, "other_bonds_since_the_reactants": "W49–O66 formed"}, {"state": "saddle 2", "is": "a saddle", "energy_eV": 0.23, "lengths_Å": {"W65–F69": 3.85, "W60–F69": 1.95}, "angles_deg": {"W60–F69–W65": 81}, "imaginary_wavenumber_per_cm": 122, "bonded_neighbours_Å": {"W60": "F69 1.95, 10 W at 2.61 to 3.18", "W65": "O66 1.87, F67 1.87, F68 1.98, W64 2.48, W49 2.72, W61 2.88, W52 3.12", "F69": "W60 1.95"}, "bader_charges_e": {"W60": 0.52, "W65": 1.49, "F69": -0.68}, "work_function_eV": 5.71, "dipole_e_Å": -0.39, "other_bonds_since_the_reactants": "W49–O66 formed, and W57–F69 parted"}, {"state": "intermediate 2", "is": "a minimum", "energy_eV": 0.13, "lengths_Å": {"W65–F69": 3.68, "W60–F69": 1.89}, "other_bonds_since_the_reactants": "W49–O66 formed, and W57–F69 parted"}, {"state": "saddle 3", "is": "a saddle", "energy_eV": 0.55, "lengths_Å": {"W65–F69": 3.43, "W60–F69": 1.9}, "angles_deg": {"W60–F69–W65": 89}, "imaginary_wavenumber_per_cm": 128, "bonded_neighbours_Å": {"W60": "F69 1.90, 10 W at 2.66 to 3.24", "W65": "O66 1.80, F67 1.85, F68 1.92, W64 2.51, W49 2.89, W61 2.93, W52 3.38", "F69": "W60 1.90"}, "bader_charges_e": {"W60": 0.58, "W65": 1.68, "F69": -0.66}, "work_function_eV": 5.44, "dipole_e_Å": -0.22, "other_bonds_since_the_reactants": "W49–O66 formed, and W52–O66 and W57–F69 parted"}, {"state": "intermediate 3", "is": "a minimum", "energy_eV": 0.43, "lengths_Å": {"W65–F69": 3.32, "W60–F69": 1.91}, "other_bonds_since_the_reactants": "W49–O66 formed, and W52–W65, W52–O66 and W57–F69 parted"}, {"state": "saddle 4", "is": "a saddle", "energy_eV": 0.49, "lengths_Å": {"W65–F69": 2.56, "W60–F69": 2.02}, "angles_deg": {"W60–F69–W65": 106}, "imaginary_wavenumber_per_cm": 53, "bonded_neighbours_Å": {"W60": "F69 2.02, 10 W at 2.66 to 3.24", "W65": "O66 1.81, F67 1.85, F68 1.93, W64 2.50, W61 2.92, W49 2.93", "F69": "W60 2.02"}, "bader_charges_e": {"W60": 0.48, "W65": 1.75, "F69": -0.72}, "work_function_eV": 5.4, "dipole_e_Å": -0.2, "other_bonds_since_the_reactants": "W49–O66 formed, and W52–W65, W52–O66 and W57–F69 parted"}, {"state": "the path's end", "is": "a minimum", "energy_eV": -0.31, "lengths_Å": {"W65–F69": 1.86, "W60–F69": 4.48}, "bonded_neighbours_Å": {"W60": "10 W at 2.61 to 3.10", "W65": "O66 1.83, F69 1.86, F67 2.00, F68 2.01, W64 2.55, W49 2.83, W61 3.08, W52 3.10", "F69": "W65 1.86"}, "bader_charges_e": {"W60": 0.06, "W65": 1.86, "F69": -0.64}, "work_function_eV": 5.62, "dipole_e_Å": -0.33, "other_bonds_since_the_reactants": "W49–O66 and W52–F67 formed, and W52–O66 and W57–F69 parted"}, {"state": "the surface after the step", "is": "a minimum", "bonded_neighbours_Å": {"W60": "F77 2.11, 10 W at 2.58 to 3.19"}, "bader_charges_e": {"W60": 0.27}, "work_function_eV": 5.33, "dipole_e_Å": -0.14}, {"state": "the leaving gas", "is": "a molecule of WOF₃", "lengths_Å": {"W65–F69": 1.84}, "bonded_neighbours_Å": {"W65": "O66 1.69, F68 1.84, F69 1.84, F67 1.87", "F69": "W65 1.84"}, "bader_charges_e": {"W65": 2.73, "F69": -0.62}, "moments_muB": {"molecule": 1.0, "W65": 0.82}, "homo_lumo_gap_eV": {"r²SCAN+rVV10": 1.91}}]}, "structures": {"about": "Positions in Å of the reacting groups and the atoms that hold them, with the vacuum along +z. The minima and saddles are r²SCAN+rVV10's. The slab is periodic in its plane, so two bonded atoms may be printed a cell apart.", "the path's start": "W49 3.64 5.18 12.54; W52 4.61 2.68 12.83; W57 -1.91 5.11 12.62; W60 -0.85 2.59 12.63; W61 0.95 5.16 12.68; W64 1.84 2.58 12.54; W65 2.67 3.74 14.61; O66 4.27 2.83 14.77; F67 2.03 3.40 16.35; F68 1.10 5.14 14.76; F69 -1.32 3.85 14.24", "saddle 1": "W49 3.64 5.20 12.55; W52 4.62 2.66 12.76; W57 -1.91 5.11 12.62; W60 -0.86 2.59 12.63; W61 0.93 5.17 12.64; W64 1.83 2.56 12.55; W65 2.48 3.75 14.62; O66 4.29 3.43 14.62; F67 1.72 3.12 16.21; F68 0.98 5.12 14.78; F69 -1.37 3.82 14.24", "saddle 2": "W49 3.61 5.20 12.56; W52 4.63 2.63 12.68; W57 -1.89 5.13 12.56; W60 -0.87 2.61 12.70; W61 0.86 5.15 12.63; W64 1.83 2.56 12.56; W65 2.48 3.81 14.61; O66 4.32 3.93 14.31; F67 2.05 3.04 16.26; F68 0.95 5.04 14.83; F69 -1.33 3.21 14.49", "saddle 3": "W49 3.62 5.16 12.61; W52 4.63 2.60 12.60; W57 -1.87 5.13 12.53; W60 -0.88 2.61 12.81; W61 0.83 5.14 12.63; W64 1.87 2.60 12.56; W65 2.30 3.74 14.75; O66 3.95 4.45 14.61; F67 2.08 2.40 16.01; F68 0.89 5.04 14.97; F69 -0.94 2.62 14.71", "saddle 4": "W49 3.61 5.11 12.75; W52 4.65 2.58 12.55; W57 -1.90 5.14 12.53; W60 -0.84 2.64 12.78; W61 0.80 5.18 12.56; W64 1.91 2.62 12.55; W65 2.02 3.73 14.79; O66 3.42 4.89 14.78; F67 2.38 2.31 15.91; F68 0.70 5.15 14.79; F69 -0.34 2.74 14.73", "the path's end": "W49 3.65 5.18 12.63; W52 4.62 2.61 12.68; W57 -1.88 5.12 12.55; W60 -0.87 2.60 12.56; W61 0.83 5.10 12.68; W64 1.86 2.58 12.55; W65 2.58 3.65 14.76; O66 3.59 5.17 14.62; F67 4.30 2.64 14.88; F68 1.01 4.90 14.88; F69 1.85 2.61 16.12"}, "notes_on_the_results": {"doubts": ["At saddle 3 none of the step's own bonds is clearly forming or breaking: each is either well beyond a bond's length or little changed by the unstable mode, in which O66 moves most. So it's either a very loose saddle or that of another motion on the way, such as a group's turning. Values that rest on it are this path's, and a better path may lie lower."]}, "run_times": ["search for an adatom's site with the learned potential PET-MAD and D3(BJ), 2 runs (77 atoms): 736 to 751 s each on 16 vCPUs (AMD EPYC, Intel Xeon).", "r²SCAN+rVV10 relaxation, with the learned potential PET-MAD choosing the steps, 15 runs (72 to 77 atoms): 94 to 1,222 s each on 16 vCPUs (AMD EPYC, AMD EPYC 9755, Intel Xeon).", "r²SCAN+rVV10 single point, with a search for lower electronic states, 25 runs (72 to 77 atoms): 535 to 1,790 s each on 16 vCPUs (AMD EPYC, AMD EPYC 9755, Intel Xeon).", "r²SCAN+rVV10 relaxations of a molecule in the DFT code, from several shapes and spins (5 atoms): 937 s on 8 vCPUs (AMD EPYC).", "starts for a second search with the learned potential PET-MAD and D3(BJ), 2 runs (77 atoms): 133 to 272 s each on 8 vCPUs (AMD EPYC, Intel Xeon).", "searches for saddles and their ends with a learned potential, and not DFT, 7 runs (77 atoms): 50 to 195 s each on one shared H100.", "single points on a second search's paths with the learned potential PET-MAD and D3(BJ), 2 runs (77 atoms): 73 to 83 s each on 4 vCPUs (Intel Xeon).", "search for the step's paths with the learned potential PET-MAD and D3(BJ), 2 runs (77 atoms): 1,154 to 1,552 s each on 16 vCPUs (AMD EPYC).", "r²SCAN+rVV10 search for saddles and their ends in the DFT code, with the learned potential PET-MAD choosing the steps, 2 runs (77 atoms): 9,056 to 10,283 s each on 16 vCPUs (AMD EPYC 9755, Intel Xeon 6975P-C).", "relaxations with the learned potential PET-MAD and D3(BJ) (72 atoms): 470 s on 8 vCPUs (AMD EPYC).", "r²SCAN+rVV10 relaxation of a molecule in the DFT code, with the learned potential PET-MAD choosing the steps, 2 runs (5 atoms): 115 to 155 s each on 8 vCPUs (AMD EPYC, Intel Xeon).", "r²SCAN+rVV10 single point of a molecule in the DFT code, with a search for lower electronic states, 2 runs (5 atoms): 96 to 152 s each on 8 vCPUs (AMD EPYC 9755, Intel Xeon).", "rev-vdW-DF2 single point of a molecule in the DFT code, with a search for lower electronic states (5 atoms): 97 s on 8 vCPUs (AMD EPYC).", "RPBE single point of a molecule in the DFT code, with a search for lower electronic states (5 atoms): 45 s on 8 vCPUs (AMD EPYC).", "rev-vdW-DF2 single point, with a search for lower electronic states, 2 runs (77 atoms): 571 to 748 s each on 16 vCPUs (Intel Xeon 6975P-C, Intel Xeon Platinum 8488C).", "RPBE single point, with a search for lower electronic states, 2 runs (77 atoms): 674 to 701 s each on 16 vCPUs (AMD EPYC 9755, Intel Xeon Platinum 8375C).", "rev-vdW-DF2 single points on 3 structures in the DFT code, with a search for lower electronic states (77 atoms): 802 s on 16 vCPUs (AMD EPYC).", "RPBE single points on 3 structures in the DFT code, with a search for lower electronic states (77 atoms): 2,216 s on 16 vCPUs (Intel Xeon).", "r²SCAN+rVV10 force constants by finite differences in the DFT code, 7 runs (72 to 77 atoms): 734 to 3,676 s each on 16 vCPUs (AMD EPYC 9755, Intel Xeon, Intel Xeon 6975P-C).", "r²SCAN+rVV10 force constants by finite differences in the DFT code (5 atoms): 376 s on 8 vCPUs (AMD EPYC).", "relaxations with a learned potential, and not DFT (77 atoms): 1 s on one shared H100.", "r²SCAN+rVV10 rough relaxation of a proposed saddle across its mode in the DFT code, with the learned potential PET-MAD choosing the steps, 4 runs (77 atoms): 257 to 465 s each on 16 vCPUs (AMD EPYC 9755).", "r²SCAN+rVV10 rough relaxation of a proposed minimum in the DFT code, with the learned potential PET-MAD choosing the steps, 3 runs (77 atoms): 262 to 563 s each on 16 vCPUs (AMD EPYC 9755).", "rev-vdW-DF2 single points on 6 structures in the DFT code, with a search for lower electronic states (77 atoms): 4,385 s on 16 vCPUs (AMD EPYC 9755).", "RPBE single points on 6 structures in the DFT code, with a search for lower electronic states (77 atoms): 3,429 s on 16 vCPUs (AMD EPYC 9755)."]}